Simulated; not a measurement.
{"material": "amorphous GeO₂", "defect": "S in place of O", "method": "These results are calculated by density functional theory, in the hybrid HSE06 unless a key names another functional. The film is modelled by 6 periodic cells, with no surface, which were chosen from 11 for a low energy and a wide gap. First the learned potential PET-MAD-S 1.6 quenched them from the melt at about 60 K/ps, with springs to keep hot anions from pairing. r²SCAN then aged each by keeping whichever of over 100 local disturbances lowered it, and r²SCAN+rVV10 relaxed it to zero stress. Plain r²SCAN then relaxed its atoms once more. Each site is a random O atom of a cell. The film only relaxes about the defect, and isn't melted or annealed with it, so an impurity that was there during growth may be bonded otherwise. Our plane-wave PAW DFT code relaxed each charge at fixed volume and spin, first in r²SCAN (500 eV) from distorted starts and from the neighbouring charges' structures, and then in HSE06 (450 eV) from the best of those, at the k-point (¼, ¼, ¼), with Γ too for the band edges. Spin–orbit coupling and zero-point motion are left out. Charged cells have Kumagai and Oba's correction, and vertical levels that of Gake et al., both in our own code, with the film's dielectric constants from perturbation theory in r²SCAN, at Γ in one to three of its cells.", "known_error": "In our tests, mostly on vacancies, H and main-group guests in oxides and nitrides, a site's thermodynamic level in HSE06 moved by 0.05 eV in VASP at the same structures (root mean square), by 0.2 in a cell four times as large, and by 0.2 with 60% more starts, which moved a mean of six sites by 0.1. Most hardly moved, and a few by 1 eV or more. Those starts moved HSE06's vertical levels by 0.4 eV, and formation energies in both HSE06 and r²SCAN by 0.2, apart from two sites in Si₃N₄. Where we compared them, HSE06's gaps of such cells lay from about 1.5 eV under measured ones (SiO₂ and AlN) to about 1 over (Nb₂O₅), so whether a level near an edge is in a real film's gap isn't settled.", "check_against_measurements": "In HSE06, eleven vertical levels in amorphous oxides were 0.9 eV from measured absorption, photoemission and detrapping energies (root mean square), which misses our bar of 0.6, though an absorption also has the attraction that these leave out. The error in a change was 1.2 eV, against 2.1 for predicting none. HSE06's thermodynamic levels in two silicate glasses failed against redox potentials in melts: under 80% of pairs were in order, and changes were worse than predicting none. A melt compensates each charge and these cells don't, and the errors follow the defect's charge, by about 1 eV for each unit.", "definitions": "A level is the Fermi level at which two relaxed charges are equal in energy, whatever barrier lies between them. A vertical level keeps the atoms of its first charge, and has no attraction between electron and hole. Each method's edges are its own highest filled and lowest empty levels of the same cell with nothing added. They can be tail states, and they and the film's own traps can lie on the miscoordinated atoms that a fast quench leaves. U is the level at which a charge gains an electron less that at which it loses one. It is given only at sites where every carrier is on or beside the defect, so its mean needn't be the difference of the mean levels. A carrier counts as spread if under about half of it lies in a sphere of 15 atoms' volume. So small a cell can't hold a shallow, hydrogen-like state. A state with no unpaired electron is spin-restricted. Each method has its own state of each charge, which is the lowest that it found, except that one with a spread carrier has to be 0.7 eV lower to count, and one with a carrier trapped elsewhere 0.5 eV. Charges that weren't tried can be lower, as the film itself can trap further carriers. A bond is any contact within 0.45 Å of the covalent radii's sum that no third atom bridges at over 80°. Formation energies have the Fermi level at the method's own valence edge, and exchange atoms with orthorhombic S₈ and O₂ molecules. They leave out what the glass itself gained, where undoing the defect shows a gain. An atom's spin or share is that in its Voronoi cell.", "charges_tried": ["+2", "+1", "0", "−1"], "site": "1 of 6", "place_angstrom": [8.43, 6.52, 2.62], "bonds_of_the_O_that_was_there_in_r2scan": "Ge at 1.75, Ge at 1.75 Å", "the_host_cells_atoms_by_number_of_bonds_in_r2scan": {"Ge": {"4": 36}, "O": {"2": 72}}, "structure_before_relaxing_made_from_the_r2scan_host": {"lattice_angstrom": [[11.444, -0.068, -0.373], [-0.068, 12.42, 0.459], [-0.373, 0.459, 12.699]], "positions_angstrom": {"Ge1": [3.76, 1.46, 8.54], "Ge2": [0.64, 10.19, 10.14], "Ge3": [9.76, 11.11, 5.65], "Ge4": [7.08, 12.01, 9.67], "Ge5": [5.91, 4.74, 8.58], "Ge6": [6.96, 0.12, 1.42], "Ge7": [3.32, 8.8, 7.38], "Ge8": [0.88, 7.41, 3.14], "Ge9": [10.49, 8.45, 7.55], "Ge10": [5.76, 1.45, 11.22], "Ge11": [6.03, 5.96, 5.7], "Ge12": [4.54, 4.21, 11.34], "Ge13": [0.27, 11.69, 3.42], "Ge14": [8.16, 3.76, 5.12], "Ge15": [1.44, 3.83, 12.11], "Ge16": [4.86, 7.42, 12.42], "Ge17": [2.68, 9.98, 2.54], "Ge18": [5.54, 9.24, 9.69], "Ge19": [11.09, 4.19, 6.23], "Ge20": [-0.17, 1.21, 6.78], "Ge21": [9.24, 10.26, 10.93], "Ge22": [9.39, 7.96, 2.38], "Ge23": [6.57, 2.08, 7.36], "Ge24": [7.41, 10.18, 3.67], "Ge25": [11.04, 1.77, 0.88], "Ge26": [1.26, 6.89, 6.11], "Ge27": [7.54, 7.35, 8.1], "Ge28": [8.21, 2.91, 2.11], "Ge29": [0.89, 6.27, 0.23], "Ge30": [9.81, 11.58, 0.73], "Ge31": [2.2, 9.34, 12.5], "Ge32": [4.9, 8.51, 4.62], "Ge33": [7.41, 5.89, 1.35], "Ge34": [0.74, 2.91, 9.08], "Ge35": [9.13, 7.42, 12.09], "Ge36": [1.94, 11.64, 7.79], "O37": [2.0, 11.35, 3.38], "O38": [0.73, 11.54, 9.04], "O39": [10.75, 7.72, 3.42], "O40": [8.85, 8.56, 10.79], "O41": [8.56, 11.0, 12.35], "O42": [9.99, 7.98, 0.74], "O43": [-0.13, 2.69, 5.87], "O44": [2.2, 10.05, 10.9], "O45": [10.34, 1.03, 12.32], "O46": [4.0, 8.82, 8.98], "O47": [7.2, 0.84, 10.44], "O48": [-0.19, 7.68, 6.62], "O49": [9.27, 7.39, 8.2], "O50": [3.12, 3.36, 11.92], "O51": [4.82, 2.18, 7.36], "O52": [8.93, 3.19, 3.67], "O53": [0.53, 3.16, 10.78], "O54": [8.59, 9.48, 2.59], "O55": [9.79, 12.65, 6.44], "O56": [5.65, 8.4, 11.22], "O57": [6.99, 0.42, 7.7], "O58": [0.75, 5.27, 5.72], "O59": [0.22, 4.37, 8.26], "O60": [11.0, 10.74, 1.7], "O61": [6.97, 1.68, 2.2], "O62": [11.59, 8.7, 8.89], "O63": [5.23, 5.09, 7.0], "O64": [6.9, 4.88, 4.66], "O65": [10.4, 6.26, 11.86], "O66": [4.81, 5.71, 12.12], "O67": [1.22, 12.79, 6.71], "O68": [9.61, 2.77, 1.06], "O69": [6.83, 8.86, 8.59], "O70": [6.88, 6.09, 9.13], "O71": [2.57, 7.23, 7.22], "O72": [4.83, 6.77, 4.71], "O73": [4.55, 9.16, 6.2], "O74": [8.69, -0.15, 1.33], "O75": [0.0, 0.98, 2.76], "O76": [1.9, 7.39, 4.55], "O77": [6.58, 8.83, 4.34], "O78": [4.05, 9.3, 3.34], "O79": [2.1, 10.03, 7.13], "O80": [0.99, 2.8, 0.84], "O81": [7.37, 2.39, 5.86], "O82": [7.71, 6.5, 12.42], "O83": [2.35, 2.47, 8.58], "O84": [0.73, 8.37, 12.38], "O85": [6.99, 3.35, 8.51], "O86": [9.37, 4.56, 6.12], "O87": [4.39, 1.25, 10.16], "O88": [9.79, 9.9, 6.9], "O89": [6.29, 11.24, 2.87], "O90": [8.56, 11.1, 9.56], "O91": [7.15, 7.08, 6.42], "O92": [11.1, 10.93, 4.53], "O93": [5.89, 3.14, 11.66], "O94": [1.48, 8.75, 2.23], "O95": [4.52, 4.48, 9.6], "O96": [3.01, 10.24, 0.84], "O97": [10.94, 10.61, 10.99], "O98": [3.29, 8.02, 12.79], "O99": [8.21, 11.12, 4.89], "O100": [0.92, 6.08, 1.99], "O101": [5.96, 0.07, 0.0], "O102": [3.44, 12.25, 8.41], "O103": [5.73, 10.94, 10.03], "O104": [7.15, 4.21, 1.62], "O105": [1.58, 5.57, 12.19], "O106": [-0.32, 1.65, 8.48], "O107": [6.05, 6.98, 1.27], "S108": [8.43, 6.52, 2.62]}}, "gap_in_hse06_ev": 5.41, "gap_in_r2scan_ev": 4.13, "levels": [{"charges": "+2/+1", "above_valence_edge_in_hse06_ev": 2.89, "below_conduction_edge_in_hse06_ev": 2.52, "above_valence_edge_in_r2scan_ev": 1.91}, {"charges": "+1/0", "above_valence_edge_in_hse06_ev": 1.19, "below_conduction_edge_in_hse06_ev": 4.21, "above_valence_edge_in_r2scan_ev": 0.4}, {"charges": "0/−1", "above_valence_edge_in_hse06_ev": 6.33, "below_conduction_edge_in_hse06_ev": -0.92, "notes_on_hse06": ["Here it lies above the conduction edge, so charge −1 is at best metastable."]}, {"charges": "+2/0", "above_valence_edge_in_hse06_ev": 2.04, "below_conduction_edge_in_hse06_ev": 3.37, "above_valence_edge_in_r2scan_ev": 1.15}], "vertical_levels": [{"from_charge": "+1", "to_charge": "0", "above_valence_edge_in_hse06_ev": 2.56, "below_conduction_edge_in_hse06_ev": 2.85}, {"from_charge": "0", "to_charge": "+1", "above_valence_edge_in_hse06_ev": 0.13, "below_conduction_edge_in_hse06_ev": 5.28}, {"from_charge": "−1", "to_charge": "0", "above_valence_edge_in_hse06_ev": 4.32, "below_conduction_edge_in_hse06_ev": 1.09}], "u_by_charge_in_hse06_ev": {"+1": -1.69, "0": 5.14}, "states_in_hse06": [{"charge": "+2", "unpaired_electrons": 0, "carriers": "on or beside the defect", "lowest_of_the_charges_tried_at_fermi_levels": "below 2.04 eV", "formation_energy_in_r2scan_ev": 0.15, "correction_included_in_hse06_ev": 1.09, "bonds_of_the_added_S": "O at 1.70, Ge at 2.26 Å", "new_bonds_between_anions": ["O39–S108 at 1.69 Å"], "other_minima": [{"uncorrected_energy_over_this_in_hse06_ev": 0.81, "unpaired_electrons": 0}], "unpaired_electrons_tried_in_either_method": [0, 2], "starts": {"HSE06": 2, "r²SCAN": 16}, "largest_force_ev_per_angstrom": 0.024, "relaxed_positions_of_atoms_that_moved_over_0.15_angstrom": {"Ge2": [0.78, 9.87, 10.15], "Ge3": [9.53, 11.04, 5.74], "Ge6": [6.87, 0.28, 1.41], "Ge7": [3.41, 8.84, 7.17], "Ge8": [0.5, 6.96, 3.07], "Ge9": [10.61, 8.45, 7.39], "Ge10": [5.63, 1.55, 11.21], "Ge12": [4.6, 4.4, 11.4], "Ge13": [0.12, 11.76, 3.61], "Ge15": [1.55, 3.58, 12.18], "Ge16": [5.27, 7.5, 12.31], "Ge17": [2.21, 9.74, 2.74], "Ge18": [5.65, 9.14, 9.5], "Ge19": [10.9, 4.04, 6.72], "Ge20": [-0.37, 1.03, 6.92], "Ge21": [9.24, 10.41, 10.73], "Ge22": [10.17, 9.12, 2.12], "Ge23": [6.41, 2.12, 7.39], "Ge25": [11.17, 1.84, 1.03], "Ge26": [1.19, 6.74, 6.15], "Ge27": [7.63, 7.36, 7.88], "Ge29": [1.04, 6.12, 0.2], "Ge30": [9.72, 11.82, 0.59], "Ge31": [2.58, 9.1, 12.74], "Ge32": [4.77, 8.36, 4.45], "Ge33": [8.03, 5.94, 1.35], "Ge34": [0.57, 2.49, 9.33], "Ge35": [9.47, 7.77, 11.98], "O37": [1.77, 11.23, 3.53], "O38": [1.28, 11.31, 9.36], "O39": [10.21, 7.44, 3.07], "O40": [8.67, 8.75, 10.78], "O41": [8.66, 11.18, 12.2], "O42": [10.26, 8.43, 0.56], "O43": [-0.22, 2.62, 6.24], "O44": [2.09, 9.26, 11.1], "O45": [10.55, 1.1, 12.46], "O46": [4.07, 8.9, 8.77], "O47": [7.06, 0.82, 10.5], "O48": [-0.12, 7.89, 6.3], "O49": [9.36, 7.39, 7.95], "O50": [3.26, 3.41, 11.97], "O51": [4.69, 2.4, 7.41], "O53": [0.69, 2.57, 11.05], "O55": [9.56, 12.67, 6.31], "O56": [5.83, 7.93, 10.74], "O57": [6.68, 0.44, 7.74], "O58": [0.74, 5.2, 6.72], "O59": [-0.33, 3.9, 8.81], "O60": [10.79, 10.83, 1.77], "O61": [6.97, 1.83, 2.18], "O62": [11.79, 8.55, 8.66], "O65": [11.02, 7.26, 11.39], "O66": [4.61, 5.88, 12.32], "O67": [0.88, 12.47, 6.78], "O68": [9.75, 2.83, 1.16], "O69": [6.93, 8.89, 8.35], "O70": [7.12, 6.08, 8.93], "O71": [2.67, 7.29, 6.84], "O72": [4.82, 6.62, 4.62], "O73": [4.66, 9.14, 6.0], "O74": [8.6, 0.05, 1.17], "O75": [-0.05, 1.02, 2.93], "O76": [1.41, 6.46, 4.41], "O77": [6.22, 8.8, 3.65], "O78": [3.32, 8.71, 3.52], "O79": [2.2, 10.07, 6.94], "O80": [1.22, 2.71, 1.04], "O82": [8.71, 6.37, 12.63], "O83": [2.15, 2.39, 8.58], "O84": [1.84, 7.71, 13.51], "O86": [9.27, 4.49, 6.26], "O88": [10.02, 10.05, 7.07], "O89": [6.34, 11.43, 2.95], "O90": [8.53, 11.33, 9.46], "O91": [7.14, 7.14, 6.22], "O92": [10.66, 10.79, 4.39], "O94": [0.65, 8.75, 2.86], "O95": [4.63, 4.79, 9.69], "O96": [2.53, 10.0, 1.07], "O97": [10.96, 10.38, 10.84], "O98": [4.26, 8.82, 12.83], "O99": [7.97, 10.58, 5.15], "O100": [0.3, 5.82, 1.8], "O101": [5.81, 0.24, 0.04], "O102": [3.45, 12.41, 8.13], "O103": [5.8, 10.78, 10.08], "O104": [7.43, 4.34, 1.55], "O105": [1.3, 5.29, 11.99], "O106": [-0.38, 1.15, 8.67], "O107": [6.83, 7.1, 0.89], "S108": [8.86, 6.46, 3.39]}}, {"charge": "+1", "unpaired_electrons": 1, "carriers": "on or beside the defect", "formation_energy_in_r2scan_ev": 2.05, "correction_included_in_hse06_ev": 0.36, "bonds_of_the_added_S": "Ge at 2.25, Ge at 2.31 Å", "atoms_with_most_spin": [{"atom": "S108", "spin": 0.85}], "unpaired_electrons_tried_in_either_method": [1], "starts": {"HSE06": 1, "r²SCAN": 13}, "largest_force_ev_per_angstrom": 0.032, "relaxed_positions_of_atoms_that_moved_over_0.15_angstrom": {"Ge22": [9.48, 8.18, 2.37], "Ge33": [7.27, 5.77, 1.19], "O52": [8.87, 3.36, 3.68], "O54": [8.65, 9.67, 2.59], "O56": [5.62, 8.3, 11.11], "O63": [5.08, 5.2, 7.12], "O64": [6.73, 4.69, 4.85], "O66": [4.92, 5.71, 12.27], "O77": [6.61, 8.77, 4.17], "O79": [2.22, 10.1, 6.97], "O81": [7.49, 2.28, 5.94], "O95": [4.52, 4.58, 9.72], "S108": [8.15, 6.56, 3.18]}}, {"charge": "0", "unpaired_electrons": 0, "lowest_of_the_charges_tried_at_fermi_levels": "above 2.04 eV", "formation_energy_in_r2scan_ev": 2.45, "bonds_of_the_added_S": "Ge at 2.16, Ge at 2.17 Å", "unpaired_electrons_tried_in_either_method": [0], "starts": {"HSE06": 3, "r²SCAN": 9}, "largest_force_ev_per_angstrom": 0.018, "relaxed_positions_of_atoms_that_moved_over_0.15_angstrom": {"Ge17": [2.82, 10.04, 2.54], "Ge22": [9.51, 8.16, 2.38], "O39": [10.99, 8.19, 3.3], "O64": [6.77, 4.69, 4.76], "O73": [4.61, 9.04, 6.29], "O77": [6.66, 8.92, 4.44], "O78": [4.15, 9.48, 3.5], "O81": [7.39, 2.23, 5.87], "O94": [1.86, 8.64, 2.16], "S108": [8.61, 6.36, 3.15]}}, {"charge": "−1", "unpaired_electrons": 1, "carriers": "on or beside the defect", "correction_included_in_hse06_ev": 0.17, "bonds_of_the_added_S": "Ge at 2.13, Ge at 2.42 Å", "atoms_with_most_spin": [{"atom": "Ge33", "spin": 0.34, "from_the_added_atom_angstrom": 2.4, "bonds": "O at 1.77, O at 1.80, O at 1.91, S at 2.42 Å"}, {"atom": "S108", "spin": 0.28}, {"atom": "O82", "spin": 0.18, "from_the_added_atom_angstrom": 4.2, "bonds": "Ge at 1.72, Ge at 1.91 Å"}], "other_minima": [{"uncorrected_energy_over_this_in_hse06_ev": -0.42, "unpaired_electrons": 1, "carriers": "some spread over the cell"}], "unpaired_electrons_tried_in_either_method": [1], "starts": {"HSE06": 3, "r²SCAN": 14}, "largest_force_ev_per_angstrom": 0.024, "relaxed_positions_of_atoms_that_moved_over_0.15_angstrom": {"Ge14": [8.1, 3.62, 5.13], "Ge16": [5.0, 7.41, 12.46], "Ge17": [2.83, 10.01, 2.53], "Ge33": [7.7, 5.84, 1.3], "Ge35": [8.98, 7.39, 12.06], "O39": [11.0, 8.27, 3.2], "O42": [9.82, 7.97, 0.72], "O48": [-0.2, 7.83, 6.54], "O58": [0.6, 5.32, 5.75], "O63": [5.12, 5.2, 7.03], "O64": [6.73, 4.64, 4.8], "O66": [4.61, 5.79, 11.99], "O77": [6.65, 9.01, 4.53], "O78": [4.18, 9.51, 3.49], "O81": [7.38, 2.2, 5.82], "O82": [7.54, 6.44, 12.11], "O86": [9.29, 4.4, 6.17], "O94": [1.94, 8.57, 2.15], "O98": [3.47, 8.11, 12.87], "O99": [8.26, 11.26, 4.83], "O107": [6.22, 6.87, 1.27], "S108": [8.49, 6.49, 3.49]}}]}